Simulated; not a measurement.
{"formula": "NaCeTi2O6", "space_group": "R32", "property": "effective masses", "method": {"name": "r²SCAN+U without spin–orbit coupling or phonons, as the bare bands' conductivity masses, averaged over each edge's carriers at 300 K", "program": "The DFT code and BoltzTraP2 26.3.1"}, "notes": ["A carrier's mass is the harmonic mean over directions.", "The distance to the next band is the least at one k-point, among the states within 0.1 eV of the edge.", "A density-of-states mass is that of one band with both spins which would hold as many carriers.", "The moments are held in their order, which a real crystal may have lost at 300 K. Another order, even of nearly the same energy, can halve or double a heavy mass.", "These masses can depend strongly on the U, and with the same U two codes differed by a quarter in one of our tests. Real carriers in such a crystal may hop as small polarons, which are left out.", "The remaining notes are on the crystal's structure and ground state.", "In our tests on UO₂, CeO₂ and CeF₃, the gap in r²SCAN+U was about 1 to 3 eV too narrow (against the measured gaps in Chen and Kaltsoyannis, J. Phys. Chem. C 126, 11426, 2022; Lukens et al., Chemical Science, 2023; and Itoh et al., Journal of Luminescence, 2009).", "r²SCAN+U can choose the wrong magnetic order, or give one to a crystal that really has none."], "caution": "Some of these results are doubtful; see the notes after them.", "structure": {"cell": {"a": 5.456, "c": 13.289}, "sites": [["Na", "3a", 0, 0, 0], ["Ce", "3b", 0, 0, 0.5], ["Ti", "6c", 0, 0, 0.2509], ["O", "9d", 0.4403, 0, 0], ["O", "9e", 0.5635, 0, 0.5]], "relaxed_in": "r²SCAN+U (U = 1 eV on Ce and 1.4 eV on Ti)", "starting_structure": "a calculated one from the Alexandria database"}, "values": {"electron_mass_mₑ": 0.97, "electron_masses_by_direction_mₑ": {"in the ab plane": 1.0, "along c": 0.91}, "electron_density_of_states_mass_mₑ": 1.1, "effective_density_of_conduction_states_at_300_K_per_cm3": 3e+19, "conduction_bottom_at": "Γ", "distance_to_the_next_conduction_band_of_its_spin_eV": 0.0, "distance_to_the_conduction_bottom_of_the_other_spin_eV": 0.07, "hole_mass_mₑ": 19, "hole_masses_by_direction_mₑ": {"in the ab plane": 19, "along c": 20}, "hole_density_of_states_mass_mₑ": 6.8, "effective_density_of_valence_states_at_300_K_per_cm3": 4.4e+20, "valence_top_at": "Γ", "distance_to_the_next_valence_band_of_its_spin_eV": 1.95, "distance_to_the_valence_top_of_the_other_spin_eV": 2.0}, "ground_state": {"method": "r²SCAN+U", "program": "dft", "energy_above_hull_meV_per_atom": 0, "magnetic_order": "ferromagnetic", "kind_of_order_is_decided_in_this_method": false}, "notes_on_the_results": {"notes": ["The gap of these bands, 0.76 eV, is well under HSE06's, 2.08, so their edges may be other states than the real ones, or have other shapes.", "The conduction band may be cerium's 4f, which r²SCAN misplaces.", "The remaining notes are on the crystal's structure and ground state.", "The magnetic order is undecided, since the lowest states are too close to rank with confidence.", "The gap depends on the order: in r²SCAN+U and on the same k-points, another state, with opposed spins and no net moment, has a gap that is 0.07 eV wider."], "on_the_method": {"known_error": "We have no test on magnets or on bands as narrow as its holes', whose masses depend strongly on the functional and the U, and whose real carriers often hop as small polarons."}}, "run_times": {"this_property": ["r²SCAN+U single point with band energies, 6 runs (10 atoms, 400 k-points, spin-polarised): from 13 s (bands at 65 k-points) to 72 s (bands at 320 k-points) on 16 vCPUs (Intel Xeon), summing to 3.9 min.", "BoltzTraP2, band interpolation and Boltzmann transport (10 atoms, 7 bands, 536 irreducible k-points): 35 s on 4 vCPUs (AMD EPYC).", "Together these used 64 vCPU-minutes."]}}